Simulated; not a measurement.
{"formula": "NiUO4", "space_group": "Imma", "property": "refractive index and optical absorption", "method": {"name": "r²SCAN+U by independent particles, moved to HSE06's gap, without excitons, local fields, phonons or spin–orbit coupling", "program": "dft", "known_error": "We have no test on magnets, and in our tests on 54 other crystals with direct gaps over 1.2 eV, it missed the refractive index measured below the gap by 3% on average."}, "notes": ["Spin–orbit coupling, which is left out, narrows the band gap by an estimated 0.27 eV, and may move the onsets by as much.", "The onsets share the error of HSE06's gap. In our tests on 44 magnetic insulators of 3d metals, HSE06 missed the measured gap, mostly an edge of absorption, by 0.7 eV on average, and was usually too wide.", "The remaining notes are on the crystal's structure and ground state.", "In our tests on oxides of divalent Mn or Ni, the gap in r²SCAN with a U was mostly too narrow, by up to 1.8 eV.", "With spin–orbit coupling a gap in r²SCAN+U is usually too narrow, so it needn't be nearer the real one than the gap without.", "r²SCAN+U can choose the wrong magnetic order, or give one to a crystal that really has none."], "structure": {"cell": {"a": 6.489, "b": 6.899, "c": 6.498}, "sites": [["Ni", "4a", 0, 0, 0], ["U", "4e", 0, 0.25, 0.4663], ["O", "8h", 0, 0.0245, 0.6951], ["O", "8i", 0.1975, 0.25, 0.0308]], "relaxed_in": "r²SCAN+U (U = 2.4 eV on Ni and 1 eV on uranium)", "starting_structure": "a calculated one from the Open Quantum Materials Database"}, "values": {"refractive_index_at_long_wavelengths": 2.27, "electronic_permittivity": 5.16, "refractive_index_at_589_nm": 2.37, "refractive_index_at_589_nm_by_polarisation": {"along a": 2.43, "along b": 2.45, "along c": 2.21}, "birefringence_at_long_wavelengths": 0.221, "birefringence_at_589_nm": 0.249, "abbe_number": 18, "onset_of_direct_absorption_at_1_per_μm_eV": 3.5, "onset_above_band_gap_eV": 0.23, "onset_of_direct_absorption_at_10_per_μm_eV": 3.91, "direct_absorption_at_589_nm_per_μm": 0, "efficiency_of_an_ideal_solar_cell_0.5_μm_thick_by_direct_absorption_percent": 1.3}, "ground_state": {"method": "r²SCAN+U", "program": "dft", "energy_above_hull_meV_per_atom": 10, "magnetic_order": "antiferromagnetic"}, "notes_on_the_results": {"notes": ["Every transition is moved up by 1.24 eV, which makes the least direct gap 3.27 eV, as in HSE06. That is also its band gap.", "The transition across r²SCAN+U's least direct gap is forbidden or nearly so: its Kane energy 2|p|²/m is under 0.01 eV. The first transition at that point whose mean Kane energy is 1 eV or more lies 2.16 eV higher.", "Some polarisation reaches 1 per μm at 3.48 eV, and at 3.78 eV all of them do, a spread of 0.31 eV. By axis, it is first reached at 3.78 eV along a, 3.48 eV along b and 3.49 eV along c.", "Up to 10 eV, the mean ε₂, smoothed, has peaks of 5.0 at 5.4 eV, 5.5 at 6.8 eV and 5.4 at 8.0 eV.", "In a magnet one shift for all transitions is crude, and those within an ion's own shell, which colour many such crystals, are missing. If p, d or f levels of uranium form a band edge, spin–orbit coupling mixes them, which can brighten a weak or forbidden transition, though not one that parity forbids, and can shrink the spread between polarisations. r²SCAN+U misplaces the f levels of uranium, so the transitions from or to them are unreliable."]}, "run_times": {"this_property": ["HSE06 single point with band energies (24 atoms, 30 k-points, bands at 4 k-points, spin-polarised): 6.9 min on 16 vCPUs (AMD EPYC).", "r²SCAN+U single point with independent-particle optics, 2 runs (24 atoms, 128 k-points, spin-polarised): 1.9 min (1 k-point for the optics, 102 empty bands) and 24 min (134 empty bands) on 16 vCPUs (AMD EPYC).", "Together these used 8.7 vCPU-hours."]}}